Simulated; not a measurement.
{"formula": "FeIrAl2", "space_group": "I4/mmm", "property": "magnetic moments under pressure", "method": {"name": "r²SCAN, from cells of slightly less and more volume with the shape and atoms relaxed, at 0 K", "program": "dft", "known_error": "In our tests of r²SCAN on three strongly magnetic metals, the net moment's fall with pressure was within 12% of the measured one in two of them, but three times too small in YFe₂, and in 29 crystals whose d ln m/d ln V was 1 or more, another meta-GGA found no magnetic order in half, and typically differed by a factor of two in the rest."}, "notes": ["The values leave out spin–orbit coupling.", "The remaining notes are on the crystal's structure and ground state.", "r²SCAN puts the magnetic metals Cr, Fe and Co too low in energy beside many of their compounds, so one that has been made can seem unstable, most of all where that element is among its competing phases.", "r²SCAN can give a metal moments that are too large, or that the real one lacks, and can choose the wrong order."], "caution": "The crystal's structure or ground state is in some doubt; see the notes after the results.", "structure": {"cell": {"a": 5.944, "c": 11.587}, "sites": [["Fe", "4e", 0, 0, 0.1086], ["Fe", "4e", 0, 0, 0.3691], ["Ir", "8g", 0, 0.5, 0.1251], ["Al", "8f", 0.25, 0.25, 0.25], ["Al", "8h", 0.2646, 0.2646, 0]], "relaxed_in": "r²SCAN", "starting_structure": "a calculated one from the Open Quantum Materials Database"}, "values": {"log_moment_slope_with_log_volume": 2.52, "hydrostatic_bulk_modulus_GPa": 199}, "ground_state": {"method": "r²SCAN", "program": "dft", "energy_above_hull_meV_per_atom": 59, "magnetic_order": "ferromagnetic"}, "notes_on_the_results": {"notes": ["With 2% less and more volume (steps of 0.02 in ln V), and the shape and atoms relaxed, in the same magnetic order, the pressure changes by +4.14 and −3.82 GPa, which is a bulk modulus of 199 GPa. Each 1% of volume changes a by 0.35% and c by 0.30%.", "The integral of the spin density's size, which is 0.36 μB per atom, changes by −4.92% when squeezed and by +5.15% when stretched, so d ln m/d ln V is 2.52. The net moment changes by −0.025 and +0.017 μB per formula unit.", "The remaining notes are on the crystal's structure and ground state.", "The crystal's relaxation began in space group P4/mmm with 4 atoms in the primitive cell, and didn't keep that symmetry.", "Another structure of this formula, one from the Materials Project in space group Fm-3m, lies 18 meV per atom below the crystal."]}, "run_times": {"this_property": ["r²SCAN relaxation in a fixed cell, 5 runs (16 atoms, 432 k-points, spin-polarised): from 39 s (4 steps) to 81 s (5 steps) on 16 vCPUs (Intel Xeon), summing to 4.2 min."]}}